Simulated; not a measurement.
{"formula": "CoPd4Cu", "space_group": "P4/mmm", "property": "electric field gradients and quadrupole couplings", "method": {"name": "r²SCAN", "program": "our DFT code", "known_error": "In our tests on 74 crystals, none a known magnet or with a U, 83 quadrupole couplings lay typically 10% from the measured ones, but small ones can be far off, and in four salts with nearly degenerate d orbitals Fe's Mössbauer splittings were mostly 1.6 to 3 times too large."}, "notes": ["The gradients are for atoms at rest. Vzz is the tensor's principal value of largest size. A coupling is the size of eQVzz/h, for the isotope's tabulated quadrupole moment Q (Stone, IAEA, INDC(NDS)-0833, 2021). A site's number counts its element's sites in the structure's order.", "The gradients are those of the magnetic state, whose order, uneven filling of the orbitals or slight distortion can give a site a gradient or an asymmetry that the structure's symmetry forbids. Where it makes a site's atoms differ, the largest is given. An NQR line leaves out the hyperfine field of that order, which would split it.", "The remaining notes are on the crystal's structure and ground state.", "r²SCAN puts the magnetic metals Cr, Fe and Co too low in energy beside many of their compounds, so one that has been made can seem unstable, most of all where that element is among its competing phases.", "r²SCAN can give a metal moments that are too large, or that the real one lacks, and can choose the wrong order."], "caution": "Some of these results are doubtful; see the notes after them.", "values": {"sites": {"Co": {"Vzz_1e21_V_per_m2": -5.0, "asymmetry": 0.0, "isotope": "59Co", "quadrupole_coupling_size_MHz": 50.8, "highest_NQR_line_MHz": 10.9}, "Pd1": {"Vzz_1e21_V_per_m2": -1.46, "asymmetry": 0.0, "isotope": "105Pd", "quadrupole_coupling_size_MHz": 23.2, "highest_NQR_line_MHz": 6.97}, "Pd2": {"Vzz_1e21_V_per_m2": 2.79, "asymmetry": 0.0, "isotope": "105Pd", "quadrupole_coupling_size_MHz": 44.5, "highest_NQR_line_MHz": 13.4}, "Cu": {"Vzz_1e21_V_per_m2": -0.9, "asymmetry": 0.0, "Vzz_axis": "along c", "isotope": "63Cu", "quadrupole_coupling_size_MHz": 4.77, "highest_NQR_line_MHz": 2.38}}}, "structure": {"cell": {"a": 2.72, "c": 11.2}, "sites": [["Co", "1a", 0, 0, 0], ["Pd", "2g", 0, 0, 0.3415], ["Pd", "2h", 0.5, 0.5, 0.158], ["Cu", "1d", 0.5, 0.5, 0.5]], "relaxed_in": "r²SCAN", "starting_structure": "a calculated one from the Alexandria database"}, "ground_state": {"method": "r²SCAN", "program": "our DFT code", "energy_above_hull_meV_per_atom": 5, "magnetic_order": "ferromagnetic", "kind_of_order_is_decided_in_this_method": false}, "notes_on_the_results": {"notes": ["By Löwdin's projections, Cu's d orbitals hold 9.77 electrons, and dxy + dx²−y² − (dxz + dyz)/2 − dz² is 0.00, with z along the axis of Vzz. These counts move charge from anions to cations, so they compare only between sites with like neighbours, and to about 0.03 electron. A positive imbalance makes Vzz more positive, but uneven p orbitals, which aren't counted, often outweigh it.", "The gradient at Pd1 and Pd2 is what is left of large parts that cancel. In our repeats of gradients over 0.3 × 10²¹ V/m² that passed our other checks, our DFT code's and VASP's sizes differed by over a quarter at 3 of 36 sites of Pd and 12 of 55 of Pt.", "At Co, Pd1 and Pd2, a coarser mesh of k-points may change the gradient by up to a quarter, or by 0.04 × 10²¹ V/m² where it is small.", "The remaining notes are on the crystal's structure and ground state.", "The magnetic order is undecided, since the lowest states are too close to rank with confidence."]}, "run_times": {"this_property": ["Our DFT code, r²SCAN single point with electric field gradients, 2 runs (6 atoms, spin-polarised): 39 s (2,312 k-points) and 87 s (4,500 k-points) on 16 vCPUs (AMD EPYC).", "Our DFT code, r²SCAN single point (6 atoms, 1,296 k-points, spin-polarised): 65 s on 4 vCPUs (AMD EPYC).", "Together these used 38 vCPU-minutes."]}}